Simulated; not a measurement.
{"formula": "TaAgZn2", "space_group": "P4/mmm", "property": "optical response and colour of a metal", "method": {"name": "r²SCAN", "program": "dft", "known_error": "In our tests on 21 metals, its reflectance near 633 nm missed the measured one by 4 percentage points in the median, but by 19 to 28 in copper, TiN and AuAl₂, and in an earlier test by 38 in VN."}, "notes": ["The spectrum is that of independent particles, without local fields or spin–orbit coupling. The free electrons' damping isn't calculated, but taken as 0.1 eV. The transitions between bands are smeared by 0.1 eV, and their lifetimes, which would smooth peaks and dips, are left out.", "A reflectance is a flat surface's at normal incidence, and the colour is that of its mirror reflection in daylight. They and ε are means over polarisations. The film is free-standing and has that mean ε, and the sunlight is AM1.5G. The sphere is far smaller than the wavelength, and a value for a range is a mean over photon energy. The dip is the lowest clear local minimum from 390 to 750 nm, and its place is only rough.", "r²SCAN puts the filled d bands of Ag too high, so any transitions from them begin too low, in a true metal by some tenths of an eV.", "The lowest plasmon is taken as the first energy at which ε₁ rises through zero with an ε₂ under 2, or under 5 if that zero is sharp. The strongest peak of energy loss can lie far higher. Over 8 eV ε₁ often grazes zero, so the plasmon can be many eV wide, and another zero could have counted. Its energy hasn't been tested against measurement."], "structure": {"cell": {"a": 2.849, "c": 7.699}, "sites": [["Ta", "1a", 0, 0, 0], ["Ag", "1b", 0, 0, 0.5], ["Zn", "2h", 0.5, 0.5, 0.2551]], "relaxed_in": "r²SCAN", "starting_structure": "a calculated one from the Alexandria database"}, "values": {"unscreened_plasma_energy_of_free_electrons_eV": 5.58, "least_unscreened_plasma_energy_over_polarisations_eV": 4.31, "polarisation_of_plasmon_and_onset": "across c", "lowest_plasmon_eV": 15.76, "interband_onset_eV": null, "reflectance_percent": {"450 nm": 43, "550 nm": 51, "633 nm": 54, "650 nm": 55}, "permittivity_at_633_nm": {"ε1": -3.3, "ε2": 17}, "dip_in_reflectance": {"wavelength_nm": 420, "reflectance_percent": 42}, "interband_ε2": {"0.5 eV": 45, "0.75 eV": 36, "1 eV": 29, "1.25 eV": 26, "1.5 eV": 21, "2 eV": 16, "3 eV": 12, "5 eV": 8.7}, "plasmonic_quality_−ε1/ε2_at_633_nm": 0.19, "colour_CIELAB": {"L*": 76, "a*": 2, "b*": 8, "C*": 8}, "sunlight_absorbed_by_an_opaque_piece_percent": 40, "daylight_through_a_10_nm_film_percent": 30, "width_of_hyperbolic_range_eV": 0.0, "absorption_of_a_small_sphere_in_water_um2_per_um3": {"400 to 700 nm": 17, "700 to 1350 nm": 5.7}, "mean_interband_ε2_from_800_to_2500_nm": 30}, "ground_state": {"method": "r²SCAN", "program": "dft", "energy_above_hull_meV_per_atom": 80, "magnetic_order": "none"}, "notes_on_the_results": {"notes": ["The free electrons' plasma energy is 5.58 eV (6.1 across c and 4.3 along c). The plasmon is given for light polarised across c, where the crystal conducts best. That polarisation's ε₁ first rises through zero at 2.32 eV, but with an ε₂ of 13 that is too damped to count as a plasmon. The lowest zero that is sharp, or has little loss, is the plasmon at 15.76 eV.", "Up to 8 eV, the mean ε₂ of the transitions between bands has a local peak of 16 at 4.4 eV. For light polarised across c, the ε₂ of the transitions between bands is already over 1 at 0.3 eV, the lowest energy that is looked at, so no onset is given. A clear window, in which it stays under 1 just above the plasmon, is looked for only where the plasmon lies under 5 eV.", "At 633 nm, by axis, ε is −1.3 + 15i across c and −7.2 + 21i along c. Depending on the polarisation, it reflects 51% across c and 62% along c, a contrast of 11 points.", "The absorption of a small sphere of it in water has no strong, clear peak between 0.5 and 5 eV, but rises to 56 μm² per μm³ by 5 eV. The sphere's plasmon needs ε₁ near −3.5 and a small ε₂.", "From 3.91 eV to 4.39 eV, ε₁ is negative for one polarisation and positive for another, and that is the widest of several such stretches. But to count as hyperbolic it has to be larger in size than ε₂ in both, and no such range is 0.05 eV wide. Within that stretch it comes nearest at 4.31 eV, where ε is −1.9 + 13i across c and 3.1 + 20i along c."]}, "run_times": {"this_property": ["r²SCAN single point with independent-particle optics (4 atoms, 968 k-points, 484-point k-mesh for the optics, 54 bands, k·p interpolation between the k-points): 30 s on 4 vCPUs (AMD EPYC)."]}}